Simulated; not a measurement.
{"formula": "CsTl2PuCl6", "space_group": "P2_1/c", "property": "electric field gradients and quadrupole couplings", "method": {"name": "r²SCAN+U (U = 1 eV on Pu)", "program": "dft", "known_error": "In our tests on 74 crystals, none a known magnet or with a U, 83 quadrupole couplings lay typically 10% from the measured ones, but small ones can be far off, and in four salts with nearly degenerate d orbitals Fe's Mössbauer splittings were mostly 1.6 to 3 times too large."}, "notes": ["The gradients are for atoms at rest. Vzz is the tensor's principal value of largest size. A coupling is the size of eQVzz/h, for the isotope's tabulated quadrupole moment Q (Stone, IAEA, INDC(NDS)-0833, 2021). A site's number counts its element's sites in the structure's order.", "Spin–orbit coupling is left out, which can move the gradients at and beside Tl and Pu. In our tests it moved some heavy elements' by next to nothing, and Bi's in Bi₂Se₃ by over half.", "We haven't compared a gradient at Tl with measurement, so the known error doesn't cover it.", "The gradients are those of the magnetic state, whose order, uneven filling of the orbitals or slight distortion can give a site a gradient or an asymmetry that the structure's symmetry forbids. Where it makes a site's atoms differ, the largest is given. An NQR line leaves out the hyperfine field of that order, which would split it.", "The remaining notes are on the crystal's structure and ground state.", "With spin–orbit coupling a gap in r²SCAN+U is usually too narrow, so it needn't be nearer the real one than the gap without.", "r²SCAN+U can choose the wrong magnetic order, or give one to a crystal that really has none."], "caution": "Some of these results are doubtful; see the notes after them.", "values": {"sites": {"Cs": {"Vzz_1e21_V_per_m2": -7.08, "asymmetry": 0.41, "isotope": "133Cs", "quadrupole_coupling_size_MHz": 0.587, "highest_NQR_line_MHz": 0.124}, "Tl": {"Vzz_1e21_V_per_m2": 3.13, "asymmetry": 0.21}, "Pu": {"Vzz_1e21_V_per_m2": null}, "Cl1": {"Vzz_1e21_V_per_m2": 1.93, "asymmetry": 0.82, "Vzz_axis": "towards a neighbouring Pu", "isotope": "35Cl", "quadrupole_coupling_size_MHz": 3.81, "highest_NQR_line_MHz": 2.1}, "Cl2": {"Vzz_1e21_V_per_m2": 2.61, "asymmetry": 0.95, "Vzz_axis": "at 12° to its shortest bond (to Pu)", "isotope": "35Cl", "quadrupole_coupling_size_MHz": 5.16, "highest_NQR_line_MHz": 2.94}, "Cl3": {"Vzz_1e21_V_per_m2": -3.17, "asymmetry": 0.25, "Vzz_axis": "at 89° to its shortest bond (to Pu)", "isotope": "35Cl", "quadrupole_coupling_size_MHz": 6.27, "highest_NQR_line_MHz": 3.17}}}, "structure": {"cell": {"a": 7.551, "b": 8.706, "c": 12.727, "beta": 121.68}, "sites": [["Cs", "2a", 0, 0, 0], ["Tl", "4e", 0.2038, 0.0566, 0.7267], ["Pu", "2d", 0.5, 0, 0.5], ["Cl", "4e", 0.1597, 0.1497, 0.4711], ["Cl", "4e", 0.2338, 0.7445, 0.8858], ["Cl", "4e", 0.4331, 0.1092, 0.2811]], "relaxed_in": "r²SCAN+U (U = 1 eV on Pu)", "starting_structure": "a calculated one from the Alexandria database"}, "ground_state": {"method": "r²SCAN+U", "program": "dft", "energy_above_hull_meV_per_atom": 28, "magnetic_order": "ferromagnetic", "kind_of_order_is_decided_in_this_method": false}, "notes_on_the_results": {"notes": ["In 10²¹ V/m², Vzz comes out as +11.9 (asymmetry 0.09) at Pu. That isn't given as a value, since the f shell may be partly filled, and this calculation can't be relied on for which of its orbitals are filled.", "By Löwdin's projections, Cl1's p orbital along the axis of Vzz holds 1.78 electrons, and the two across it 1.82 each on average; Cl2's p orbital along the axis of Vzz holds 1.78 electrons, and the two across it 1.84 each on average; Cl3's p orbital along the axis of Vzz holds 1.86 electrons, and the two across it 1.79 each on average. These counts move charge from anions to cations, so they compare only between sites with like neighbours, and to about 0.03 electron. In our tests an imbalance of under 0.2 electron followed the gradient poorly.", "Where the asymmetry is near 1, Vzz's sign and axis say little.", "The remaining notes are on the crystal's structure and ground state.", "The ground state's moments on plutonium are the spins alone, without the orbital moments that spin–orbit coupling brings. The real moments on plutonium, and their order, may be quite different, or they may vanish.", "The magnetic order is undecided, since the lowest states are too close to rank with confidence. The spins lie 7.6 Å or more apart and hardly couple, so they would be paramagnetic at all but the lowest temperatures.", "The electrons with a U may settle in several states, and this is the lowest that a search found in this cell."]}, "run_times": {"this_property": ["r²SCAN+U single point with electric field gradients (20 atoms, 60 k-points, spin-polarised): 2.2 min on 16 vCPUs (Intel Xeon).", "r²SCAN+U single point (20 atoms, 60 k-points, spin-polarised): 1.7 min on 16 vCPUs (Intel Xeon).", "Together these used 62 vCPU-minutes."]}}